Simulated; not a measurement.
{"formula": "La4PtGa12", "space_group": "Im-3m", "property": "optical response and colour of a metal", "method": {"name": "r²SCAN", "program": "dft", "known_error": "In our tests on 21 metals, its reflectance near 633 nm missed the measured one by 4 percentage points in the median, but by 19 to 28 in copper, TiN and AuAl₂, and in an earlier test by 38 in VN."}, "notes": ["The spectrum is that of independent particles, without local fields or spin–orbit coupling. The free electrons' damping isn't calculated, but taken as 0.1 eV. The transitions between bands are smeared by 0.1 eV, and their lifetimes, which would smooth peaks and dips, are left out.", "A reflectance is a flat surface's at normal incidence, and the colour is that of its mirror reflection in daylight. They and ε are means over polarisations. The film is free-standing and has that mean ε, and the sunlight is AM1.5G. The sphere is far smaller than the wavelength, and a value for a range is a mean over photon energy.", "r²SCAN misplaces the f levels of La, so the transitions from or to them are unreliable.", "The lowest plasmon is taken as the first energy at which ε₁ rises through zero with an ε₂ under 2, or under 5 if that zero is sharp. The strongest peak of energy loss can lie far higher. Over 8 eV ε₁ often grazes zero, so the plasmon can be many eV wide, and another zero could have counted. Its energy hasn't been tested against measurement."], "structure": {"cell": {"a": 8.882}, "sites": [["La", "8c", 0.25, 0.25, 0.25], ["Pt", "2a", 0, 0, 0], ["Ga", "12d", 0.25, 0, 0.5], ["Ga", "12e", 0.2983, 0, 0]], "relaxed_in": "r²SCAN", "starting_structure": "a calculated one from the Alexandria database"}, "values": {"unscreened_plasma_energy_of_free_electrons_eV": 3.65, "lowest_plasmon_eV": 13.61, "interband_onset_eV": null, "reflectance_percent": {"450 nm": 64, "550 nm": 69, "633 nm": 67, "650 nm": 66}, "permittivity_at_633_nm": {"ε1": -9.0, "ε2": 33}, "interband_ε2": {"0.5 eV": 96, "0.75 eV": 61, "1 eV": 38, "1.25 eV": 46, "1.5 eV": 39, "2 eV": 32, "3 eV": 13, "5 eV": 8.7}, "plasmonic_quality_−ε1/ε2_at_633_nm": 0.27, "colour_CIELAB": {"L*": 86, "a*": -3, "b*": 3, "C*": 4}, "sunlight_absorbed_by_an_opaque_piece_percent": 33, "daylight_through_a_10_nm_film_percent": 15, "absorption_of_a_small_sphere_in_water_um2_per_um3": {"400 to 700 nm": 13, "700 to 1350 nm": 3.6}, "mean_interband_ε2_from_800_to_2500_nm": 52}, "ground_state": {"method": "r²SCAN", "program": "dft", "energy_above_hull_meV_per_atom": 101, "magnetic_order": "none"}, "notes_on_the_results": {"notes": ["The mean ε₁ first rises through zero at 1.02 eV, but with an ε₂ of 40 that is too damped to count as a plasmon. The lowest zero that is sharp, or has little loss, is the plasmon at 13.61 eV.", "The mean ε₂ of the transitions between bands is already over 1 at 0.3 eV, the lowest energy that is looked at, so no onset is given. A clear window, in which it stays under 1 just above the plasmon, is looked for only where the plasmon lies under 5 eV.", "The absorption of a small sphere of it in water has no strong, clear peak between 0.5 and 5 eV, but rises to 59 μm² per μm³ by 5 eV. The sphere's plasmon needs ε₁ near −3.5 and a small ε₂."]}, "run_times": {"this_property": ["r²SCAN single point with independent-particle optics (17 atoms, 6×6×6 k-mesh, 263 bands, k·p interpolation between the k-points): 3.0 min on 4 vCPUs (Intel Xeon)."]}}